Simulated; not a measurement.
{"formula": "PdIrVS4", "space_group": "Imma", "property": "Mössbauer parameters", "of": {"nucleus": "193Ir"}, "method": {"name": "r²SCAN", "program": "dft", "known_error": "These runs use the DFT code's usual PAW data, as the ground state did."}, "notes": ["The hyperfine field rests on the calculated magnetic order, leaves out its orbital and dipolar parts, which can be as large, and isn't given as a value. It has hardly been tested at this nucleus, and may be several times off.", "Spin–orbit coupling is left out, which can move the gradients at and beside Ir. In our tests it moved some heavy elements' by next to nothing, and Bi's in Bi₂Se₃ by over half.", "The gradients are those of the magnetic state, whose order, uneven filling of the orbitals or slight distortion can give a site a gradient or an asymmetry that the structure's symmetry forbids.", "The remaining notes are on the crystal's structure and ground state.", "Without a U, r²SCAN can turn an insulating sulfide or selenide with moments into a metal, as r²SCAN did GaV₄S₈ in our tests, though most such metals had no gap in HSE06 either.", "r²SCAN can give a metal moments that are too large, or that the real one lacks, and can choose the wrong order."], "caution": "The crystal's structure or ground state is in some doubt; see the notes after the results.", "values": {"sites": {"Ir": {"isomer_shift_mm_per_s": -0.6, "quadrupole_splitting_mm_per_s": -1.0, "Vzz_1e21_V_per_m2": -6.45, "asymmetry": 0.1, "Vzz_axis": "at 39° to its shortest bond (to S)", "contact_hyperfine_field_T": null}}}, "structure": {"cell": {"a": 7.04, "b": 7.375, "c": 9.456}, "sites": [["Pd", "4e", 0, 0.25, 0.6265], ["Ir", "4a", 0, 0, 0], ["V", "4c", 0.25, 0.25, 0.25], ["S", "8h", 0, 0.0274, 0.2508], ["S", "8i", 0.2139, 0.25, -0.005]], "relaxed_in": "r²SCAN", "starting_structure": "a calculated one from the Alexandria database"}, "ground_state": {"method": "r²SCAN", "program": "dft", "energy_above_hull_meV_per_atom": 95, "magnetic_order": "ferromagnetic", "kind_of_order_is_decided_in_this_method": false}, "notes_on_the_results": {"notes": ["The parameters are for atoms at rest. Velocities are for the γ ray of 73 keV. The splitting has the sign of eQVzz, for the ground level's tabulated quadrupole moment Q of +751 mb (Stone, IAEA, INDC(NDS)-0833, 2021).", "At Ir the calculation gives a contact hyperfine field of +38.3 T, counted as positive along the crystal's net spin moment.", "By Löwdin's projections in the DFT code, Ir's d orbitals hold 7.80 electrons, and dxy + dx²−y² − (dxz + dyz)/2 − dz² is +0.07, with z along the axis of Vzz. These counts move charge from anions to cations, so they compare only between sites with like neighbours, and to about 0.03 electron. A positive imbalance makes Vzz more positive, but uneven p orbitals, which aren't counted, often outweigh it.", "The isomer shift is against Ir metal, from the density at the nucleus by a straight line that is fitted to the measured shifts of 7 sites. So few sites make the known error itself unsure, and five of them are complex ions, which we calculated in salts of our own choice.", "The remaining notes are on the crystal's structure and ground state.", "The magnetic order is undecided, since the lowest states are too close to rank with confidence."]}, "run_times": {"this_property": ["r²SCAN single point with electric field gradients (14 atoms, 9×9×9 k-mesh, spin-polarised): 2.2 min on 16 vCPUs (Intel Xeon).", "r²SCAN single point with electric field gradients on a coarser k-mesh as a check (14 atoms, 7×7×7 k-mesh, spin-polarised): 4.2 min on 4 vCPUs (Intel Xeon).", "r²SCAN single point (14 atoms, 8×8×8 k-mesh, spin-polarised): 58 s on 16 vCPUs (AMD EPYC).", "Together these used 67 vCPU-minutes."]}}